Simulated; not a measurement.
{"formula": "LaTiTeO6", "space_group": "P312", "property": "a calculation that gave no result", "of": {"calculation": "magnetocrystalline anisotropy", "settings": {"functional": "r2SCAN", "self-consistent": false}}, "method": {"name": "magnetocrystalline anisotropy, for the crystal as relaxed in r²SCAN", "program": "dft"}, "notes": ["The remaining notes are on the crystal's structure and ground state.", "Without a U, r²SCAN can turn an insulating oxide or halide with moments into a metal.", "r²SCAN can give a metal moments that are too large, or that the real one lacks, and can choose the wrong order."], "structure": {"cell": {"a": 5.293, "c": 5.161}, "sites": [["La", "1a", 0, 0, 0], ["Ti", "1d", "1/3", "2/3", 0.5], ["Te", "1f", "2/3", "1/3", 0.5], ["O", "6l", 0.0039, 0.3735, 0.2879]], "relaxed_in": "r²SCAN", "starting_structure": "a calculated one from the Alexandria database"}, "ground_state": {"method": "r²SCAN", "program": "dft", "energy_above_hull_meV_per_atom": 112, "magnetic_order": "antiferromagnetic"}, "notes_on_the_results": {"notes": ["The anisotropy is not settled, since the spins' response to spin–orbit coupling could not be solved."]}, "run_times": {"this_calculation": ["r²SCAN single point with force-theorem magnetic anisotropy, stopped by an error (18 atoms, 196 k-points, spin-polarised): 59 s on 16 vCPUs (AMD EPYC)."]}}